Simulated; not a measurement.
{"formula": "Mg2FeRh4Sn", "space_group": "P4/mmm", "property": "orbital make-up of the electronic states", "method": {"name": "r²SCAN, with Löwdin's projections of the states", "program": "our DFT code", "known_error": "In our tests on 61 crystals, our DFT code and VASP agreed within 0.05 eV on a centre and 1 point on a share nine times in ten, but another choice of orbitals often changes a share by 10 to 60% of itself, and typically moves a centre by 0.1 eV, or by 0.3 for an early metal's d and 0.7 for a metal's p."}, "notes": ["Our DFT code projects the states on free atoms' orbitals, made orthogonal by Löwdin's method, and our own script averages over energy, so counts and shares are approximate.", "A shell's centre is the mean energy of the middle 80% of its filled states, over all its element's atoms, and its marks are the means around their 10% and 90% points. Its count includes its share of the bonds, so a formally empty shell has one too.", "Energies are from the Fermi level, and states are counted down to −12 eV, or −17 for Sn 5s and Sn 5p. A shell may have gaps between its marks, so its centre is a mean and needn't be a level. Weight in a distant band can pull a mark far out, and the centre too.", "Densities of states are of both spins, and are converged to about 5%, except beside narrow peaks and in dips. Those at the Fermi level are averaged over about 0.1 eV, so beside a steep edge they take in its tail.", "The rest of the states lies in shells that aren't named, such as most elements' outer s, or in no orbital, as between the atoms. Most metals' empty p shells aren't projected on, so their neighbours' counts and shares take in part of that weight.", "These states are calculated without spin–orbit coupling, which would split Sn 5p.", "The remaining notes are on the crystal's structure and ground state.", "r²SCAN puts the magnetic metals Cr, Fe and Co too low in energy beside many of their compounds, so one that has been made can seem unstable, most of all where that element is among its competing phases.", "r²SCAN can give a metal moments that are too large, or that the real one lacks, and can choose the wrong order."], "values": {"filled_shells": {"Fe 3d": {"electrons_per_atom": 6.3, "centre_eV": -3.91, "lower_mark_eV": -5.2, "upper_mark_eV": -1.4}, "Rh 4d": {"electrons_per_atom": 8.6, "centre_eV": -2.49, "lower_mark_eV": -4.5, "upper_mark_eV": -1.1}, "Sn 5s": {"electrons_per_atom": 1.4, "centre_eV": -8.6, "lower_mark_eV": -9.7, "upper_mark_eV": -3.6}, "Sn 5p": {"electrons_per_atom": 2.9, "centre_eV": -4.16, "lower_mark_eV": -6.0, "upper_mark_eV": -1.3}}, "states_at_the_fermi_level_per_eV_per_atom": 0.21, "mean_states_per_eV_per_atom_in_ranges_from_the_fermi_level": {"−1.5 to 0 eV": 0.8, "−0.3 to 0 eV": 0.26, "0 to 0.3 eV": 0.16, "0 to 1.5 eV": 0.59}, "shares_at_the_fermi_level_percent": {"Rh 4d": 45, "Fe 3d": 22, "Sn 5p": 8, "Sn 5s": 2, "the rest": 23}, "states_at_the_fermi_level_per_eV_per_atom_of_its_element": {"Fe 3d": 0.38, "Rh 4d": 0.19, "Sn 5s": 0.037, "Sn 5p": 0.14}}, "structure": {"cell": {"a": 4.359, "c": 6.186}, "sites": [["Mg", "1a", 0, 0, 0], ["Mg", "1d", 0.5, 0.5, 0.5], ["Fe", "1b", 0, 0, 0.5], ["Rh", "4i", 0, 0.5, 0.2581], ["Sn", "1c", 0.5, 0.5, 0]], "relaxed_in": "r²SCAN", "starting_structure": "a calculated one from the Open Quantum Materials Database"}, "ground_state": {"method": "r²SCAN", "program": "our DFT code", "energy_above_hull_meV_per_atom": 24, "magnetic_order": "ferromagnetic"}, "notes_on_the_results": {"notes": ["Within 1.5 eV of the Fermi level the density of states, per eV and atom and averaged over about 0.1 eV, is highest (1.62) at the lower end of that range. Within 1.5 eV of the Fermi level it is lowest (0.14) at +0.25 eV."]}, "run_times": {"this_property": ["Our DFT code, r²SCAN single point with density of states (8 atoms, 384 k-points, 2,475-point k-mesh for the density of states, spin-polarised): 30 s on 16 vCPUs (AMD EPYC)."]}}